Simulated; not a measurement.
{"material": "amorphous As₅Se₆₇Te₂₈", "nominal_atomic_percent": {"As": 5.0, "Se": 67.0, "Te": 28.0}, "how_its_cells_were_made": "A learned potential (a NEP) cooled 6 melts of about 100 atoms (starting temperature 1200 K) at 0.7 K/ps, under 0.3 GPa, and another, PET-MAD, annealed them. VASP, in r²SCAN+rVV10 without spin, then relaxed each glass's atoms and volume at 0 K. The melts were cooled under a load, which was chosen to bring six trial glasses near their measured densities. So fast a quench leaves more disorder than a real glass has, and the composition may really crystallise or unmix.", "cell": "Number 6 of 6. One cell's values scatter about the glass's.", "atoms_in_the_cell": {"As": 6, "Se": 68, "Te": 28}, "structure": {"method": "A learned potential's quench, last relaxed in r²SCAN+rVV10 by our DFT code.", "cubic_cell_side_angstrom": 14.781, "positions_angstrom": {"As": [[12.26, 4.66, 10.27], [3.31, 0.82, 3.4], [13.43, 9.38, 2.92], [13.26, 9.84, 9.83], [10.03, 11.49, 8.79], [1.74, 8.65, 6.62]], "Se": [[14.38, 9.5, 6.02], [4.48, 5.87, 7.99], [14.36, 10.05, 12.1], [11.08, 12.39, 1.98], [6.32, 11.33, 3.2], [7.27, 7.79, 4.22], [6.39, 7.9, 12.4], [8.29, 14.75, 2.07], [9.92, 2.45, 6.59], [4.91, 6.26, 1.45], [0.47, 1.94, 6.26], [1.42, 6.48, 14.37], [2.54, 9.31, 3.28], [7.44, 3.28, 3.68], [8.98, 12.13, 11.94], [11.44, 2.37, 10.02], [13.47, 13.43, 14.57], [10.28, 13.49, 7.32], [8.06, 5.15, 7.15], [9.56, 7.82, 4.47], [4.22, 13.92, 1.94], [5.52, 4.45, 13.14], [0.78, 9.97, 1.86], [12.23, 0.08, 4.64], [1.44, 8.19, 9.0], [1.12, 2.76, 10.72], [5.04, 9.92, 6.14], [3.07, 3.19, 0.19], [4.31, 4.06, 2.01], [3.39, 9.64, 11.63], [10.26, 1.31, 4.54], [3.43, 13.7, 9.9], [8.67, 8.34, 12.71], [0.8, 6.44, 12.06], [7.19, 2.84, 13.5], [3.87, 6.27, 5.59], [12.84, 9.2, 0.58], [11.28, 10.02, 7.45], [10.31, 5.8, 3.12], [9.51, 7.03, 14.48], [7.87, 10.51, 8.44], [8.36, 4.99, 2.25], [11.25, 9.31, 11.09], [1.5, 6.34, 5.9], [10.01, 11.56, 3.98], [6.25, 5.81, 11.33], [14.55, 12.98, 7.55], [13.39, 7.16, 5.78], [1.69, 14.21, 4.64], [12.52, 4.52, 5.71], [12.49, 4.89, 12.64], [6.56, 6.86, 8.03], [14.71, 0.19, 8.75], [12.05, 13.03, 10.36], [10.29, 1.8, 11.97], [11.49, 1.58, 0.96], [0.97, 4.31, 0.31], [5.02, 2.44, 10.23], [6.73, 1.78, 2.04], [6.74, 9.06, 2.36], [13.85, 3.55, 7.38], [10.37, 6.18, 10.07], [13.57, 7.03, 3.34], [4.67, 12.57, 13.65], [5.3, 0.54, 4.78], [4.48, 10.26, 13.68], [8.06, 12.39, 14.04], [0.55, 1.45, 1.88]], "Te": [[4.42, 0.52, 11.69], [8.06, 14.78, 9.36], [2.75, 6.81, 2.82], [2.09, 11.76, 7.8], [4.17, 0.6, 7.11], [13.03, 0.97, 13.67], [13.83, 7.37, 9.14], [11.56, 11.54, 12.42], [7.25, 11.23, 5.59], [5.92, 12.25, 9.33], [1.72, 1.19, 12.69], [12.33, 3.93, 1.5], [1.56, 11.56, 11.45], [7.83, 2.41, 10.98], [7.59, 1.51, 7.14], [13.94, 2.97, 3.58], [2.45, 13.28, 0.13], [9.22, 14.71, 14.5], [4.58, 9.85, 8.82], [0.1, 13.8, 2.28], [11.82, 12.34, 5.65], [10.5, 10.31, 0.62], [3.32, 12.06, 5.26], [2.47, 4.89, 10.98], [14.31, 14.07, 11.21], [2.84, 2.96, 6.75], [10.05, 4.72, 13.44], [9.98, 6.74, 7.57]]}}, "density": {"method": "The volume that VASP's r²SCAN+rVV10 gave after the learned potential's quench.", "known_error": "It was about 4% under the measured density in 32 chalcogenide glasses and films.", "g_per_cm3": 4.83}, "thermal_conductivity": {"method": "Calculated by the harmonic theory of Allen and Feldman, in r²SCAN+rVV10 without spin, by our plane-wave PAW DFT code. That relaxed the cell's atoms again at its volume, to 0.003 eV/Å, and found its force constants by perturbation theory, at 300 eV and Γ. They were interpolated to 4×4×4 wavevectors, with the long-ranged forces of the Born charges. A mode's diffusivity sums its couplings to the others by the heat flux, and we gave that sum's delta function a Gaussian's standard deviation of 0.31 meV, which is four spacings of the lower half of the modes. The modes have Bose–Einstein statistics, and the structure is frozen at every temperature. Anharmonicity, the long free paths of sound waves, any electrons' heat and a film's interfaces are left out.", "known_error": "It usually reads low, and it failed its check on changes. For about 35 chalcogenide glasses and films at room temperature, it gave a median of about 0.75 of the measured value, and 0.6 to 1.15 for eight in ten. Most bulk selenides read about 0.7, as did Ge₂Sb₂Te₅, the best-measured film, while one laboratory's films and two Te-rich glasses mostly read high. It followed the changes among bulk Ge–Ga–Se glasses, but among like tellurides it did worse than assuming none. Other temperatures are unchecked, and many such glasses soften or crystallise below 600 K.", "at_300_k_w_per_m_k": 0.142, "along_x_y_and_z_at_300_k_w_per_m_k": [0.148, 0.134, 0.142], "by_temperature_w_per_m_k": {"100 K": 0.133, "150 K": 0.138, "200 K": 0.14, "250 K": 0.141, "300 K": 0.142, "400 K": 0.142, "500 K": 0.142, "600 K": 0.143}}, "dielectric_response": {"method": "Perturbation theory in r²SCAN+rVV10 by our DFT code, on one shifted k-point, with the ions' part from the harmonic modes at Γ. One soft mode can dominate that part in a cell.", "known_error": "These weren't checked against measurements, and defect levels in a quenched cell's gap can inflate them. In 99 chalcogenide cells the electronic constant was a median 6% above that of a method in VASP, and the static one 9%. In this cell, the program warned that the k-points may be too few for this response.", "electronic_dielectric_constant": 12.7, "static_dielectric_constant": 26.5, "mean_born_charges_e": {"As": 1.79, "Se": -0.6, "Te": 1.07}}, "run_times": ["r²SCAN+rVV10 relaxation, perturbation theory with a field and Allen–Feldman sums in our DFT code (102 atoms): 2,896 s on 16 vCPUs (AMD EPYC)."]}